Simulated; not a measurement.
{"formula": "K3La(AsO4)2", "space_group": "P2_1", "property": "large polarons", "method": {"name": "r²SCAN, by Fröhlich's model and Feynman's solution of it, from the band masses, the Born charges and the vibrations at Γ", "program": "dft", "known_error": "In our tests on six simple semiconductors and halides, the electrons' coupling lay within 20% of the value that follows from measurements in five (listed by Devreese, arXiv:cond-mat/0004497) and was half of it in CuCl (whose measured phonon we took from memory), and holes, edges of d or f bands and compounds of Pb, Bi or Po weren't tested."}, "notes": ["Spin–orbit coupling is left out. Where the edge is made of the p, d or f levels of As, it can change a mass severalfold, and the other values change with the mass.", "Masses are in electron masses, at the polar phonons' energy from each band edge, and α is the Fröhlich coupling. The model leaves out short-range forces, which can trap a carrier whatever its α.", "Here k is in the reciprocal vectors of the cell that is given.", "The remaining notes are on the crystal's structure and ground state.", "The gap in r²SCAN is typically 20 to 30% too narrow, by our tests."], "caution": "Some of these results are doubtful; see the notes after them.", "values": {"electron_frohlich_coupling": 3.36, "electron_polaron_binding_meV": 153, "electron_polaron_mass_m_e": 1.1, "hole_frohlich_coupling": null, "hole_polaron_binding_meV": null, "hole_polaron_mass_m_e": null, "mean_longitudinal_polar_phonon_meV": 43}, "structure": {"cell": {"a": 7.618, "b": 5.882, "c": 9.945, "beta": 91.32}, "sites": [["K", "2a", 0.0089, 0, 0.1926], ["K", "2a", 0.1407, 0.5114, 0.4074], ["K", "2a", 0.3058, 0.9882, 0.917], ["La", "2a", 0.4907, 0.4843, 0.7089], ["As", "2a", 0.2559, 0.4874, 0.0842], ["As", "2a", 0.301, 0.0144, 0.574], ["O", "2a", 0.0385, 0.4735, 0.0995], ["O", "2a", 0.2093, 0.9926, 0.4179], ["O", "2a", 0.2218, 0.2439, 0.6559], ["O", "2a", 0.2616, 0.7776, 0.6645], ["O", "2a", 0.318, 0.4833, 0.9217], ["O", "2a", 0.3336, 0.73, 0.1564], ["O", "2a", 0.3505, 0.2624, 0.1647], ["O", "2a", 0.4831, 0.5701, 0.449]], "relaxed_in": "r²SCAN", "starting_structure": "a calculated one from the Materials Project"}, "ground_state": {"method": "r²SCAN", "program": "dft", "energy_above_hull_meV_per_atom": 0, "magnetic_order": "none"}, "notes_on_the_results": {"notes": ["ε∞ is 2.89 and ε₀ is 10.7, and 1/ε∞ − 1/ε₀, as a mean over directions, is 0.251. The longitudinal polar modes that screen most lie between 22 and 110 meV. One mean stands for them only roughly.", "Electrons, at Γ: the conductivity mass is 0.52, and α uses ⟨√m⟩² = 0.52. Summed over the polar modes, α is 3.36, and with a mean phonon of 43 meV the length √(ħ/2mω) is 13.0 Å. The polaron is bound by 153 meV, and its mass is 1.1.", "Holes, at the zone-boundary point k = (0.5, 0, 0): the conductivity mass is 6.3, and α uses ⟨√m⟩² = 18. Summed over the polar modes, α is 19.42, and with a mean phonon of 43 meV the length √(ħ/2mω) is 2.2 Å. The polaron is bound by 1860 meV, and its mass is 38000. With the band's anisotropy, the coupling is taken to add to the polaron's mass as α = 24.03 would in a round band. By direction and band, the masses run from about 4.0 to 82 or more, so one mass stands for them only roughly. The polaron's binding and mass are unsure, since so strongly coupled a carrier may well trap itself and hop, which a large polaron's model doesn't describe. None of these numbers for the holes counts as a value, since in some directions their band turns back short of the energy at which its mass is fitted, which can make the conductivity mass several times too light."]}, "run_times": {"this_property": ["r²SCAN DFPT Γ-point phonons, permittivity and Born charges with their ground state (28 atoms, 24 k-points, 32-point k-mesh for the field's response in a reduced basis): 53 min on 16 vCPUs (Intel Xeon).", "r²SCAN single point with band energies, 4 runs (28 atoms, 24 k-points): from 18 s (bands at 9 k-points) to 1.9 min (bands at 105 k-points) on 16 vCPUs, summing to 4.0 min.", "Together these used 15 vCPU-hours."]}}